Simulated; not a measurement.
{"series": "A molecule breaks one of a surface atom's bonds (the etchant: MeOH; the proton's relay: none; the atom's end groups: H; the atom's bonds to the solid: 3; the kind of bond: an end group's)", "what_changes": "the surface and its site", "about": "These values are gathered from the members' own records, and the series may have further members that aren't given here. A pair of members is compared in the methods that have both. The methods disagree on it if two put it in opposite orders, each by more than any stated margin, and it's otherwise too close to tell if one is within that margin. Signs are counted likewise. A percentage is null where the mean size is within the margin. Agreement between methods doesn't show that they're right.", "quantities": [{"quantity": "the barrier from the lowest earlier minimum on the surface to the saddle, in eV", "methods_and_checks": ["Plane-wave PAW DFT on slabs in the DFT code, with no zero-point terms. A learned potential proposed the structures, r²SCAN+rVV10 converged them, and any other method is a single point on those. Where 17 saddles from the same search were set against experiments, mostly for small molecules on silicon and metals, r²SCAN+rVV10's energy from the gas was off by 0.38 eV on average (70% of their mean size), and too low in 16. Against seven measured activation energies of eliminations from silanes, halodisilanes and germanes in the gas, r²SCAN+rVV10 with zero-point terms was off by 0.18 eV on average (8%), and missed our mark on the changes between like reactions (0.28 eV off, or about 100% of their mean size). On those molecules ωB97M-V (7%) and CCSD(T) (5%) met our marks. The highest step of one atom's removal didn't predict the measured activation energies of eight whole etches of Si and SiO₂, and missed our mark. Three of those, all by halogens or their atoms, had a stage for which no path to a stable product was found, and the other five were off by 0.8 eV on average (about 80%). RPBE has no dispersion term, so can put a state that dispersion binds, as it does a large adsorbed molecule, far too high. The methods' agreement is therefore also counted without it. A value “on a cluster” is a hybrid's on the slab, corrected to the named method on a cluster that is cut from it, and so isn't independent of that hybrid's."], "members": [{"member": "Si(100)-(2×1), with one H on each dimer atom; site 1; (*Si)₂(*SiH)SiH; bond to H", "note": "Its own record lists a doubt.", "r²SCAN+rVV10": 1.45, "CCSD(T) on a cluster": 1.72, "HSE06-D3(BJ)": 1.51, "rev-vdW-DF2": 1.39, "RPBE": 1.58, "ωB97M-V": 1.65}, {"member": "Si(111), with one H on each top Si atom; site 1; (*Si)₃SiH; bond to H", "r²SCAN+rVV10": 1.46, "CCSD(T) on a cluster": 1.7, "HSE06-D3(BJ)": 1.53, "rev-vdW-DF2": 1.4, "RPBE": 1.69, "ωB97M-V": 1.63}], "agreement": {"margin": 0.03, "all methods but CCSD(T) on a cluster and RPBE": {"on_each_member's_sign": {"agree": 2, "disagree": 0}, "on_each_pair's_order": {"agree": 0, "disagree": 0, "too_close_to_tell": 1}}, "all methods": {"on_each_member's_sign": {"agree": 2, "disagree": 0}, "on_each_pair's_order": {"agree": 0, "disagree": 0, "too_close_to_tell": 1}}, "HSE06-D3(BJ) against r²SCAN+rVV10": {"on_each_member's_sign": {"agree": 2, "disagree": 0}, "on_each_pair's_order": {"agree": 0, "disagree": 0, "too_close_to_tell": 1}, "mean_difference": 0.065, "mean_absolute_difference_as_percent_of_the_mean_size": 4.5, "mean_absolute_difference_in_changes_between_members_as_percent_of_their_mean_size": null}, "rev-vdW-DF2 against r²SCAN+rVV10": {"on_each_member's_sign": {"agree": 2, "disagree": 0}, "on_each_pair's_order": {"agree": 0, "disagree": 0, "too_close_to_tell": 1}, "mean_difference": -0.06, "mean_absolute_difference_as_percent_of_the_mean_size": 4.1, "mean_absolute_difference_in_changes_between_members_as_percent_of_their_mean_size": null}, "ωB97M-V against r²SCAN+rVV10": {"on_each_member's_sign": {"agree": 2, "disagree": 0}, "on_each_pair's_order": {"agree": 0, "disagree": 0, "too_close_to_tell": 1}, "mean_difference": 0.185, "mean_absolute_difference_as_percent_of_the_mean_size": 12.7, "mean_absolute_difference_in_changes_between_members_as_percent_of_their_mean_size": null}, "CCSD(T) on a cluster against r²SCAN+rVV10": {"on_each_member's_sign": {"agree": 2, "disagree": 0}, "on_each_pair's_order": {"agree": 0, "disagree": 0, "too_close_to_tell": 1}, "mean_difference": 0.255, "mean_absolute_difference_as_percent_of_the_mean_size": 17.5, "mean_absolute_difference_in_changes_between_members_as_percent_of_their_mean_size": null}, "RPBE against r²SCAN+rVV10": {"on_each_member's_sign": {"agree": 2, "disagree": 0}, "on_each_pair's_order": {"agree": 0, "disagree": 0, "too_close_to_tell": 1}, "mean_difference": 0.18, "mean_absolute_difference_as_percent_of_the_mean_size": 12.4, "mean_absolute_difference_in_changes_between_members_as_percent_of_their_mean_size": null}}}, {"quantity": "the largest rise on the whole way from the reactants to the products, any desorption included, in eV", "methods_and_checks": ["Plane-wave PAW DFT on slabs in the DFT code, with no zero-point terms. A learned potential proposed the structures, r²SCAN+rVV10 converged them, and any other method is a single point on those. Where 17 saddles from the same search were set against experiments, mostly for small molecules on silicon and metals, r²SCAN+rVV10's energy from the gas was off by 0.38 eV on average (70% of their mean size), and too low in 16. Against seven measured activation energies of eliminations from silanes, halodisilanes and germanes in the gas, r²SCAN+rVV10 with zero-point terms was off by 0.18 eV on average (8%), and missed our mark on the changes between like reactions (0.28 eV off, or about 100% of their mean size). On those molecules ωB97M-V (7%) and CCSD(T) (5%) met our marks. The highest step of one atom's removal didn't predict the measured activation energies of eight whole etches of Si and SiO₂, and missed our mark. Three of those, all by halogens or their atoms, had a stage for which no path to a stable product was found, and the other five were off by 0.8 eV on average (about 80%). RPBE has no dispersion term, so can put a state that dispersion binds, as it does a large adsorbed molecule, far too high. The methods' agreement is therefore also counted without it. A value “on a cluster” is a hybrid's on the slab, corrected to the named method on a cluster that is cut from it, and so isn't independent of that hybrid's."], "members": [{"member": "Si(100)-(2×1), with one H on each dimer atom; site 1; (*Si)₂(*SiH)SiH; bond to H", "note": "Its own record lists a doubt.", "r²SCAN+rVV10": 1.45, "CCSD(T) on a cluster": 1.72, "HSE06-D3(BJ)": 1.51, "rev-vdW-DF2": 1.39, "RPBE": 1.78, "ωB97M-V": 1.65}, {"member": "Si(111), with one H on each top Si atom; site 1; (*Si)₃SiH; bond to H", "r²SCAN+rVV10": 1.46, "CCSD(T) on a cluster": 1.7, "HSE06-D3(BJ)": 1.53, "rev-vdW-DF2": 1.4, "RPBE": 1.84, "ωB97M-V": 1.63}], "agreement": {"margin": 0.03, "all methods but CCSD(T) on a cluster and RPBE": {"on_each_member's_sign": {"agree": 2, "disagree": 0}, "on_each_pair's_order": {"agree": 0, "disagree": 0, "too_close_to_tell": 1}}, "all methods": {"on_each_member's_sign": {"agree": 2, "disagree": 0}, "on_each_pair's_order": {"agree": 0, "disagree": 0, "too_close_to_tell": 1}}, "HSE06-D3(BJ) against r²SCAN+rVV10": {"on_each_member's_sign": {"agree": 2, "disagree": 0}, "on_each_pair's_order": {"agree": 0, "disagree": 0, "too_close_to_tell": 1}, "mean_difference": 0.065, "mean_absolute_difference_as_percent_of_the_mean_size": 4.5, "mean_absolute_difference_in_changes_between_members_as_percent_of_their_mean_size": null}, "rev-vdW-DF2 against r²SCAN+rVV10": {"on_each_member's_sign": {"agree": 2, "disagree": 0}, "on_each_pair's_order": {"agree": 0, "disagree": 0, "too_close_to_tell": 1}, "mean_difference": -0.06, "mean_absolute_difference_as_percent_of_the_mean_size": 4.1, "mean_absolute_difference_in_changes_between_members_as_percent_of_their_mean_size": null}, "ωB97M-V against r²SCAN+rVV10": {"on_each_member's_sign": {"agree": 2, "disagree": 0}, "on_each_pair's_order": {"agree": 0, "disagree": 0, "too_close_to_tell": 1}, "mean_difference": 0.185, "mean_absolute_difference_as_percent_of_the_mean_size": 12.7, "mean_absolute_difference_in_changes_between_members_as_percent_of_their_mean_size": null}, "CCSD(T) on a cluster against r²SCAN+rVV10": {"on_each_member's_sign": {"agree": 2, "disagree": 0}, "on_each_pair's_order": {"agree": 0, "disagree": 0, "too_close_to_tell": 1}, "mean_difference": 0.255, "mean_absolute_difference_as_percent_of_the_mean_size": 17.5, "mean_absolute_difference_in_changes_between_members_as_percent_of_their_mean_size": null}, "RPBE against r²SCAN+rVV10": {"on_each_member's_sign": {"agree": 2, "disagree": 0}, "on_each_pair's_order": {"agree": 0, "disagree": 0, "too_close_to_tell": 1}, "mean_difference": 0.355, "mean_absolute_difference_as_percent_of_the_mean_size": 24.4, "mean_absolute_difference_in_changes_between_members_as_percent_of_their_mean_size": null}}}, {"quantity": "the saddle's energy from the gas, in eV", "methods_and_checks": ["Plane-wave PAW DFT on slabs in the DFT code, with no zero-point terms. A learned potential proposed the structures, r²SCAN+rVV10 converged them, and any other method is a single point on those. Where 17 saddles from the same search were set against experiments, mostly for small molecules on silicon and metals, r²SCAN+rVV10's energy from the gas was off by 0.38 eV on average (70% of their mean size), and too low in 16. Against seven measured activation energies of eliminations from silanes, halodisilanes and germanes in the gas, r²SCAN+rVV10 with zero-point terms was off by 0.18 eV on average (8%), and missed our mark on the changes between like reactions (0.28 eV off, or about 100% of their mean size). On those molecules ωB97M-V (7%) and CCSD(T) (5%) met our marks. The highest step of one atom's removal didn't predict the measured activation energies of eight whole etches of Si and SiO₂, and missed our mark. Three of those, all by halogens or their atoms, had a stage for which no path to a stable product was found, and the other five were off by 0.8 eV on average (about 80%). RPBE has no dispersion term, so can put a state that dispersion binds, as it does a large adsorbed molecule, far too high. The methods' agreement is therefore also counted without it. A value “on a cluster” is a hybrid's on the slab, corrected to the named method on a cluster that is cut from it, and so isn't independent of that hybrid's."], "members": [{"member": "Si(100)-(2×1), with one H on each dimer atom; site 1; (*Si)₂(*SiH)SiH; bond to H", "note": "Its own record lists a doubt.", "r²SCAN+rVV10": 1.16, "CCSD(T) on a cluster": 1.4, "HSE06-D3(BJ)": 1.24, "rev-vdW-DF2": 1.13, "RPBE": 1.78, "ωB97M-V": 1.32}, {"member": "Si(111), with one H on each top Si atom; site 1; (*Si)₃SiH; bond to H", "r²SCAN+rVV10": 1.27, "CCSD(T) on a cluster": 1.49, "HSE06-D3(BJ)": 1.34, "rev-vdW-DF2": 1.22, "RPBE": 1.84, "ωB97M-V": 1.41}], "agreement": {"margin": 0.03, "all methods but CCSD(T) on a cluster and RPBE": {"on_each_member's_sign": {"agree": 2, "disagree": 0}, "on_each_pair's_order": {"agree": 1, "disagree": 0}}, "all methods": {"on_each_member's_sign": {"agree": 2, "disagree": 0}, "on_each_pair's_order": {"agree": 1, "disagree": 0}}, "HSE06-D3(BJ) against r²SCAN+rVV10": {"on_each_member's_sign": {"agree": 2, "disagree": 0}, "on_each_pair's_order": {"agree": 1, "disagree": 0}, "mean_difference": 0.075, "mean_absolute_difference_as_percent_of_the_mean_size": 6.2, "mean_absolute_difference_in_changes_between_members_as_percent_of_their_mean_size": 9.1}, "rev-vdW-DF2 against r²SCAN+rVV10": {"on_each_member's_sign": {"agree": 2, "disagree": 0}, "on_each_pair's_order": {"agree": 1, "disagree": 0}, "mean_difference": -0.04, "mean_absolute_difference_as_percent_of_the_mean_size": 3.3, "mean_absolute_difference_in_changes_between_members_as_percent_of_their_mean_size": 18.2}, "ωB97M-V against r²SCAN+rVV10": {"on_each_member's_sign": {"agree": 2, "disagree": 0}, "on_each_pair's_order": {"agree": 1, "disagree": 0}, "mean_difference": 0.15, "mean_absolute_difference_as_percent_of_the_mean_size": 12.3, "mean_absolute_difference_in_changes_between_members_as_percent_of_their_mean_size": 18.2}, "CCSD(T) on a cluster against r²SCAN+rVV10": {"on_each_member's_sign": {"agree": 2, "disagree": 0}, "on_each_pair's_order": {"agree": 1, "disagree": 0}, "mean_difference": 0.23, "mean_absolute_difference_as_percent_of_the_mean_size": 18.9, "mean_absolute_difference_in_changes_between_members_as_percent_of_their_mean_size": 18.2}, "RPBE against r²SCAN+rVV10": {"on_each_member's_sign": {"agree": 2, "disagree": 0}, "on_each_pair's_order": {"agree": 1, "disagree": 0}, "mean_difference": 0.595, "mean_absolute_difference_as_percent_of_the_mean_size": 49.0, "mean_absolute_difference_in_changes_between_members_as_percent_of_their_mean_size": 45.5}}}, {"quantity": "the adsorption energy, in eV", "methods_and_checks": ["Plane-wave PAW DFT on slabs in the DFT code, with no zero-point terms. A learned potential proposed the structures, r²SCAN+rVV10 converged them, and any other method is a single point on those. Where 17 saddles from the same search were set against experiments, mostly for small molecules on silicon and metals, r²SCAN+rVV10's energy from the gas was off by 0.38 eV on average (70% of their mean size), and too low in 16. Against seven measured activation energies of eliminations from silanes, halodisilanes and germanes in the gas, r²SCAN+rVV10 with zero-point terms was off by 0.18 eV on average (8%), and missed our mark on the changes between like reactions (0.28 eV off, or about 100% of their mean size). On those molecules ωB97M-V (7%) and CCSD(T) (5%) met our marks. The highest step of one atom's removal didn't predict the measured activation energies of eight whole etches of Si and SiO₂, and missed our mark. Three of those, all by halogens or their atoms, had a stage for which no path to a stable product was found, and the other five were off by 0.8 eV on average (about 80%). RPBE has no dispersion term, so can put a state that dispersion binds, as it does a large adsorbed molecule, far too high. The methods' agreement is therefore also counted without it. A value “on a cluster” is a hybrid's on the slab, corrected to the named method on a cluster that is cut from it, and so isn't independent of that hybrid's."], "members": [{"member": "Si(100)-(2×1), with one H on each dimer atom; site 1; (*Si)₂(*SiH)SiH; bond to H", "note": "Its own record lists a doubt.", "r²SCAN+rVV10": -0.29, "CCSD(T) on a cluster": -0.33, "HSE06-D3(BJ)": -0.28, "rev-vdW-DF2": -0.26, "RPBE": 0.2, "ωB97M-V": -0.34}, {"member": "Si(111), with one H on each top Si atom; site 1; (*Si)₃SiH; bond to H", "r²SCAN+rVV10": -0.19, "CCSD(T) on a cluster": -0.21, "HSE06-D3(BJ)": -0.19, "rev-vdW-DF2": -0.17, "RPBE": 0.15, "ωB97M-V": -0.21}], "agreement": {"margin": 0.03, "all methods but CCSD(T) on a cluster and RPBE": {"on_each_member's_sign": {"agree": 2, "disagree": 0}, "on_each_pair's_order": {"agree": 1, "disagree": 0}}, "all methods": {"on_each_member's_sign": {"agree": 0, "disagree": 2}, "on_each_pair's_order": {"agree": 0, "disagree": 1}}, "HSE06-D3(BJ) against r²SCAN+rVV10": {"on_each_member's_sign": {"agree": 2, "disagree": 0}, "on_each_pair's_order": {"agree": 1, "disagree": 0}, "mean_difference": 0.005, "mean_absolute_difference_as_percent_of_the_mean_size": 2.1, "mean_absolute_difference_in_changes_between_members_as_percent_of_their_mean_size": 10.0}, "rev-vdW-DF2 against r²SCAN+rVV10": {"on_each_member's_sign": {"agree": 2, "disagree": 0}, "on_each_pair's_order": {"agree": 1, "disagree": 0}, "mean_difference": 0.025, "mean_absolute_difference_as_percent_of_the_mean_size": 10.4, "mean_absolute_difference_in_changes_between_members_as_percent_of_their_mean_size": 10.0}, "ωB97M-V against r²SCAN+rVV10": {"on_each_member's_sign": {"agree": 2, "disagree": 0}, "on_each_pair's_order": {"agree": 1, "disagree": 0}, "mean_difference": -0.035, "mean_absolute_difference_as_percent_of_the_mean_size": 14.6, "mean_absolute_difference_in_changes_between_members_as_percent_of_their_mean_size": 30.0}, "CCSD(T) on a cluster against r²SCAN+rVV10": {"on_each_member's_sign": {"agree": 2, "disagree": 0}, "on_each_pair's_order": {"agree": 1, "disagree": 0}, "mean_difference": -0.03, "mean_absolute_difference_as_percent_of_the_mean_size": 12.5, "mean_absolute_difference_in_changes_between_members_as_percent_of_their_mean_size": 20.0}, "RPBE against r²SCAN+rVV10": {"on_each_member's_sign": {"agree": 0, "disagree": 2}, "on_each_pair's_order": {"agree": 0, "disagree": 1}, "mean_difference": 0.415, "mean_absolute_difference_as_percent_of_the_mean_size": 172.9, "mean_absolute_difference_in_changes_between_members_as_percent_of_their_mean_size": 150.0}}}, {"quantity": "the reaction energy, in eV", "methods_and_checks": ["Plane-wave PAW DFT on slabs in the DFT code, with no zero-point terms. A learned potential proposed the structures, r²SCAN+rVV10 converged them, and any other method is a single point on those. Where 17 saddles from the same search were set against experiments, mostly for small molecules on silicon and metals, r²SCAN+rVV10's energy from the gas was off by 0.38 eV on average (70% of their mean size), and too low in 16. Against seven measured activation energies of eliminations from silanes, halodisilanes and germanes in the gas, r²SCAN+rVV10 with zero-point terms was off by 0.18 eV on average (8%), and missed our mark on the changes between like reactions (0.28 eV off, or about 100% of their mean size). On those molecules ωB97M-V (7%) and CCSD(T) (5%) met our marks. The highest step of one atom's removal didn't predict the measured activation energies of eight whole etches of Si and SiO₂, and missed our mark. Three of those, all by halogens or their atoms, had a stage for which no path to a stable product was found, and the other five were off by 0.8 eV on average (about 80%). RPBE has no dispersion term, so can put a state that dispersion binds, as it does a large adsorbed molecule, far too high. The methods' agreement is therefore also counted without it. A value “on a cluster” is a hybrid's on the slab, corrected to the named method on a cluster that is cut from it, and so isn't independent of that hybrid's."], "members": [{"member": "Si(100)-(2×1), with one H on each dimer atom; site 1; (*Si)₂(*SiH)SiH; bond to H", "note": "Its own record lists a doubt.", "r²SCAN+rVV10": -0.76, "CCSD(T) on a cluster": -0.74, "HSE06-D3(BJ)": -0.64, "rev-vdW-DF2": -0.75, "RPBE": -0.31, "ωB97M-V": -0.73}, {"member": "Si(111), with one H on each top Si atom; site 1; (*Si)₃SiH; bond to H", "r²SCAN+rVV10": -0.7, "CCSD(T) on a cluster": -0.68, "HSE06-D3(BJ)": -0.59, "rev-vdW-DF2": -0.7, "RPBE": -0.3, "ωB97M-V": -0.67}], "agreement": {"margin": 0.03, "all methods but CCSD(T) on a cluster and RPBE": {"on_each_member's_sign": {"agree": 2, "disagree": 0}, "on_each_pair's_order": {"agree": 1, "disagree": 0}}, "all methods": {"on_each_member's_sign": {"agree": 2, "disagree": 0}, "on_each_pair's_order": {"agree": 0, "disagree": 0, "too_close_to_tell": 1}}, "HSE06-D3(BJ) against r²SCAN+rVV10": {"on_each_member's_sign": {"agree": 2, "disagree": 0}, "on_each_pair's_order": {"agree": 1, "disagree": 0}, "mean_difference": 0.115, "mean_absolute_difference_as_percent_of_the_mean_size": 15.8, "mean_absolute_difference_in_changes_between_members_as_percent_of_their_mean_size": 16.7}, "rev-vdW-DF2 against r²SCAN+rVV10": {"on_each_member's_sign": {"agree": 2, "disagree": 0}, "on_each_pair's_order": {"agree": 1, "disagree": 0}, "mean_difference": 0.005, "mean_absolute_difference_as_percent_of_the_mean_size": 0.7, "mean_absolute_difference_in_changes_between_members_as_percent_of_their_mean_size": 16.7}, "ωB97M-V against r²SCAN+rVV10": {"on_each_member's_sign": {"agree": 2, "disagree": 0}, "on_each_pair's_order": {"agree": 1, "disagree": 0}, "mean_difference": 0.03, "mean_absolute_difference_as_percent_of_the_mean_size": 4.1, "mean_absolute_difference_in_changes_between_members_as_percent_of_their_mean_size": 0.0}, "CCSD(T) on a cluster against r²SCAN+rVV10": {"on_each_member's_sign": {"agree": 2, "disagree": 0}, "on_each_pair's_order": {"agree": 1, "disagree": 0}, "mean_difference": 0.02, "mean_absolute_difference_as_percent_of_the_mean_size": 2.7, "mean_absolute_difference_in_changes_between_members_as_percent_of_their_mean_size": 0.0}, "RPBE against r²SCAN+rVV10": {"on_each_member's_sign": {"agree": 2, "disagree": 0}, "on_each_pair's_order": {"agree": 0, "disagree": 0, "too_close_to_tell": 1}, "mean_difference": 0.425, "mean_absolute_difference_as_percent_of_the_mean_size": 58.2, "mean_absolute_difference_in_changes_between_members_as_percent_of_their_mean_size": 83.3}}}]}